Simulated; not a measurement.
{"formula": "BaSb2O6", "space_group": "P-31m", "property": "refractive index and optical absorption", "method": {"name": "r²SCAN by independent particles, moved to HSE06's gap, without excitons, local fields, phonons or spin–orbit coupling", "program": "dft", "known_error": "In our tests on 54 crystals with direct gaps over 1.2 eV, it missed the refractive index measured below the gap by 3% on average, while Abbe numbers were about a quarter too high, and absorption near the edge was often only half the measured."}, "notes": ["If p, d or f levels of Sb form a band edge, spin–orbit coupling mixes them, which can brighten a weak or forbidden transition, though not one that parity forbids.", "The remaining notes are on the crystal's structure and ground state.", "The gap in r²SCAN is typically 20 to 30% too narrow, by our tests."], "caution": "The crystal's structure or ground state is in some doubt; see the notes after the results.", "structure": {"cell": {"a": 5.323, "c": 5.807}, "sites": [["Ba", "1a", 0, 0, 0], ["Sb", "2d", "1/3", "2/3", 0.5], ["O", "6k", 0.3851, 0, 0.6928]], "relaxed_in": "r²SCAN", "starting_structure": "a measured one from the Crystallography Open Database"}, "values": {"refractive_index_at_long_wavelengths": 1.79, "electronic_permittivity": 3.19, "refractive_index_at_589_nm": 1.81, "refractive_index_at_589_nm_by_polarisation": {"across c": 1.82, "along c": 1.79}, "birefringence_at_long_wavelengths": 0.028, "birefringence_at_589_nm": 0.03, "abbe_number": 45, "onset_of_direct_absorption_at_1_per_μm_eV": 5.36, "onset_above_band_gap_eV": 0.53, "onset_of_direct_absorption_at_10_per_μm_eV": 5.69, "direct_absorption_at_589_nm_per_μm": 0, "efficiency_of_an_ideal_solar_cell_0.5_μm_thick_by_direct_absorption_percent": 0.0}, "ground_state": {"method": "r²SCAN", "program": "dft", "energy_above_hull_meV_per_atom": 0, "magnetic_order": "none"}, "notes_on_the_results": {"notes": ["Every transition is moved up by 1.01 eV, which makes the least direct gap 4.94 eV, as in HSE06. The band gap in HSE06 is 4.83 eV, and without phonons nothing is absorbed between the two.", "The transition across r²SCAN's least direct gap, at Γ, is weak: its Kane energy 2|p|²/m is 0.02 eV, as a mean over polarisations (0.03 across c and 0.00 along c). That is summed over the 2 transitions within about 0.03 eV of the lowest. The first transition at that point whose mean Kane energy is 1 eV or more lies 0.41 eV higher.", "Direct absorption that is under 1 per μm, but can still matter in a thick piece, begins at the least direct gap of 4.94 eV.", "The polarisations' onsets lie close together: their spread, from where one reaches 1 per μm to where all do, is 0.02 eV.", "Up to 12 eV, the mean ε₂, smoothed, has peaks of 2.2 at 6.8 eV and 4.6 at 10.3 eV.", "The onsets share the error of HSE06's gap. In our tests on crystals other than halides to which it gave 4 to 6 eV, HSE06 missed 14 measured band gaps by 0.4 eV on average, nearly always too narrow, and 28 edges of absorption by as much, either way.", "The remaining notes are on the crystal's structure and ground state.", "Learned potentials relaxed some other structures of this formula and put them higher, and DFT didn't calculate them, so one may still be lower."]}, "run_times": {"this_property": ["HSE06 single point with band energies (9 atoms, 4×4×4 k-mesh, bands at 2 k-points): 18 s on 16 vCPUs (AMD EPYC).", "r²SCAN single point with independent-particle optics, 2 runs (9 atoms, 150 k-points): 8 s (1 k-point for the optics, 22 empty bands) and 11 min (35 empty bands) on 4 vCPUs (Intel Xeon).", "Together these used 49 vCPU-minutes."]}}